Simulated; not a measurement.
{"formula": "YZnPO", "space_group": "P4/nmm", "property": "elastic stiffness", "method": {"name": "r²SCAN, from the stresses under strains of about 1% with the atoms relaxed, at 0 K", "program": "dft", "known_error": "In our tests of r²SCAN on semiconductors and insulators without moments, the bulk modulus was typically 6% from the measured one (167 crystals), and the shear modulus 4%, mostly too high (57)."}, "notes": ["The constants are the independent ones, in Voigt's notation, with x along a and y in the plane of a and b.", "The first three moduli are a polycrystal's, as Hill's means of Reuss's and Voigt's bounds, and they give the sound speeds and the Debye temperature. The hydrostatic bulk modulus is a single crystal's, in the limit of zero pressure. The minimum conductivity is Cahill's estimate of what vibrations alone would carry in the same solid fully disordered, at high temperature, and isn't the crystal's.", "An elastically stable crystal can still have unstable vibrations.", "The remaining notes are on the crystal's structure and ground state.", "The gap in r²SCAN is typically 20 to 30% too narrow, by our tests."], "caution": "Some of these results are doubtful; see the notes after them.", "structure": {"origin_choice": 2, "cell": {"a": 3.882, "c": 8.668}, "sites": [["Y", "2c", 0.25, 0.25, 0.3727], ["Zn", "2a", 0.75, 0.25, 0], ["P", "2c", 0.25, 0.25, 0.8266], ["O", "2b", 0.75, 0.25, 0.5]], "relaxed_in": "r²SCAN", "starting_structure": "a calculated one from the Alexandria database"}, "values": {"bulk_modulus_GPa": 88.1, "shear_modulus_GPa": 39.8, "young_modulus_GPa": 104, "poisson_ratio": 0.3, "elastically_stable": true, "elastic_constants_GPa": {"C11": 209, "C12": 42.1, "C13": 44.4, "C33": 130, "C44": 20.3, "C66": 49.9}, "density_g_per_cm3": 5.12, "hydrostatic_bulk_modulus_GPa": 86.2, "bulk_modulus_bounds_GPa": [86.2, 90.1], "shear_modulus_bounds_GPa": [33.5, 46.0], "universal_anisotropy_index": 1.9, "bulk_over_shear_modulus": 2.22, "young_moduli_along_x_y_z_GPa": [190, 190, 115], "linear_compressibilities_along_x_y_z_per_TPa": [2.98, 2.98, 5.65], "longitudinal_sound_speed_km_per_s": 5.25, "transverse_sound_speed_km_per_s": 2.79, "mean_sound_speed_km_per_s": 3.11, "debye_temperature_K": 366, "minimum_lattice_thermal_conductivity_W_per_m_K": 0.94}, "ground_state": {"method": "r²SCAN", "program": "dft", "energy_above_hull_meV_per_atom": 37, "magnetic_order": "none"}, "notes_on_the_results": {"notes": ["The crystal is so anisotropic that its polycrystal's shear modulus, and what follows from that, is only a rough guide.", "The remaining notes are on the crystal's structure and ground state.", "The crystal lies 37 meV per atom above another structure of this formula, one from the Materials Project in space group R-3m."]}, "run_times": {"this_property": ["r²SCAN relaxation in a fixed cell for the elastic constants, 2 runs (8 atoms, 144 k-points, 4 steps): 8 to 9 s each on 16 vCPUs (AMD EPYC).", "r²SCAN relaxation in a fixed cell for the elastic constants, 3 runs (8 atoms, 144 k-points): from 7 s (2 steps) to 12 s (3 steps) on 4 vCPUs (AMD EPYC), summing to 31 s.", "Together these used 6.6 vCPU-minutes."]}}